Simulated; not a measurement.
{"formula": "Ca2Au5Si3", "space_group": "Cmc2_1", "property": "relaxed structure and formation energy", "method": {"name": "r²SCAN", "program": "our DFT code", "known_error": "On alloys and other crystals with few anions or none in our tests, it missed measured formation enthalpies by 0.05 eV per atom and volumes by 1.5% on average. Its competing phases and elements may have used any of our builds. Put on one zero, their energies agreed within 0.13 meV per atom in nine of ten, but about one magnetic run in fifty ended in another state."}, "notes": ["A learned potential took the relaxation's first steps, and DFT finished it. No distortion of lower symmetry was looked for, except any that an order of spins or orbitals brings, so the crystal may be unstable against one.", "The values with spin–orbit coupling rest on a further run, with no atom moved. All the others leave it out. In our tests on six compounds, our DFT code and VASP differed by 0.01 eV per atom on average in the coupling's effect on the formation energy.", "The hull is built from a list of measured and predicted phases of these elements, in the same method. Most of those were relaxed by a learned potential and then loosely by DFT, which in a few left the potential's cell as it was.", "In our tests the cohesive energies of 22 transition metals missed by 0.4 eV per atom on average, and a compound carries its elements' errors in proportion.", "The states at the Fermi level are averaged over about 0.1 eV.", "A label such as Ca1 counts that element's sites, in the structure's order.", "The formation energy is relative to fcc Ca, fcc Au and diamond Si.", "Our list of phases has no other structure of this formula, so none was compared."], "values": {"formation_energy_eV_per_atom": -0.46, "energy_above_hull_meV_per_atom": 77, "cohesive_energy_eV_per_atom": 3.99, "band_gap_eV": 0.0, "states_at_fermi_level_per_eV_per_atom": 0.33, "unenhanced_sommerfeld_coefficient_mJ_per_K2_per_mol_of_atoms": 0.78, "density_g_per_cm3": 9.97, "volume_Å3_per_atom": 19.14, "magnetic_order": "none", "formation_energy_with_spin_orbit_eV_per_atom": -0.479, "band_gap_with_spin_orbit_eV": 0.0, "states_at_fermi_level_with_spin_orbit_per_eV_per_atom": 0.34, "dimensions_of_bonding": 3, "is_polar": true, "nearest_neighbours_Å": {"Au–Si": 2.42, "Ca–Au": 2.97, "Ca–Si": 3.04}, "neighbours": {"Ca1": "6 Si at 3.04 to 3.22 Å, 8 Au at 3.08 to 3.36 Å and 2 Ca at 3.65 Å", "Ca2": "10 Au at 2.97 to 3.68 Å and 6 Si at 3.09 to 3.56 Å [1 more Si at 3.87 Å]", "Au1": "3 Si (1 at 2.47 and 2 at 2.55 Å), 3 Au (2 at 2.97 and 1 at 3.07 Å) and 4 Ca (1 at 3.08, 2 at 3.18 and 1 at 3.21 Å)", "Au2": "3 Si (1 at 2.42 and 2 at 2.70 Å), 3 Au (1 at 2.83 and 2 at 2.91 Å) and 2 Ca at 3.36 Å", "Au3": "3 Si (1 at 2.45 and 2 at 2.64 Å), 2 Au at 2.83 and 3.07 Å and 3 Ca (1 at 2.97 and 2 at 3.12 Å)", "Au4": "2 Si at 2.48 and 2.55 Å (137° apart), 5 Au (2 at 2.91, 2 at 2.97 and 1 at 3.01 Å) and 3 Ca (2 at 3.36 and 1 at 3.57 Å) [2 more Si at 3.47 Å]", "Au5": "4 Si (2 at 2.51, 1 at 2.59 and 1 at 2.83 Å), 1 Au at 3.01 Å and 5 Ca (2 at 3.14, 2 at 3.15 and 1 at 3.34 Å)", "Si1": "4 Au (1 at 2.42, 1 at 2.47 and 2 at 2.51 Å) and 4 Ca (1 at 3.04, 2 at 3.09 and 1 at 3.22 Å)", "Si2": "6 Au at 2.45 to 2.70 Å and 3 Ca (2 at 3.31 and 1 at 3.56 Å) [1 more Au at 3.36 Å]", "Si3": "5 Au at 2.48 to 2.83 Å and 5 Ca (2 at 3.10, 2 at 3.14 and 1 at 3.51 Å)"}, "shortest_distances_of_other_pairs_Å": {"Si–Si": 3.69}, "lowest_mixture_of_other_formulas": [{"formula": "Ca2Au6Si3", "space_group": "P-62m", "share_of_atoms": 0.733, "formation_energy_eV_per_atom": -0.515, "structure_is_from": "Alexandria"}, {"formula": "CaAu2Si2", "space_group": "I4/mmm", "share_of_atoms": 0.167, "formation_energy_eV_per_atom": -0.51, "structure_is_from": "the Materials Project"}, {"formula": "CaAuSi", "space_group": "Imm2", "share_of_atoms": 0.1, "formation_energy_eV_per_atom": -0.744, "structure_is_from": "OQMD"}], "energy_above_that_mixture_meV_per_atom": 77}, "structure": {"cell": {"a": 4.384, "b": 24.742, "c": 7.059}, "sites": [["Ca", "4a", 0, 0.019, 0], ["Ca", "4a", 0, 0.3236, 0.0206], ["Au", "4a", 0, 0.1011, 0.3287], ["Au", "4a", 0, 0.1803, 0.8805], ["Au", "4a", 0, 0.2233, 0.2517], ["Au", "4a", 0, 0.3793, 0.5535], ["Au", "4a", 0, 0.4483, 0.2017], ["Si", "4a", 0, 0.1009, 0.6792], ["Si", "4a", 0, 0.2764, 0.544], ["Si", "4a", 0, 0.4509, 0.8005]], "relaxed_in": "r²SCAN", "before_relaxation": {"source": "a calculated one from the Alexandria database", "space_group": "Cmc2_1", "cell": {"a": 4.464, "b": 24.441, "c": 7.078}, "sites": [["Ca", "4a", 0, 0.0183, 0], ["Ca", "4a", 0, 0.3253, 0.0183], ["Au", "4a", 0, 0.1012, 0.3273], ["Au", "4a", 0, 0.1913, 0.8499], ["Au", "4a", 0, 0.2209, 0.2511], ["Au", "4a", 0, 0.3754, 0.5438], ["Au", "4a", 0, 0.4479, 0.2023], ["Si", "4a", 0, 0.1023, 0.6857], ["Si", "4a", 0, 0.2711, 0.5572], ["Si", "4a", 0, 0.4494, 0.7986]]}}, "notes_on_the_results": {"notes": ["No lower state came from starting with parallel spins."]}, "run_times": {"relaxation_and_ground_state": ["The learned potential PET-MAD, first guess at the structure, which DFT may not use (20 atoms): 13 s on 4 vCPUs (Intel Xeon).", "Our DFT code, r²SCAN single point (20 atoms, 36 k-points, spin-polarised): 52 s on 4 vCPUs (AMD EPYC).", "Our DFT code, r²SCAN single point, 4 runs (20 atoms): from 14 s (135 k-points, light settings) to 37 s (135 k-points, spin-polarised, light settings) on 16 vCPUs (Intel Xeon), summing to 1.9 min.", "Our DFT code, r²SCAN relaxation (20 atoms, 120 k-points, 8 steps): 54 s on 16 vCPUs (Intel Xeon).", "Our DFT code, r²SCAN single point with band energies (20 atoms, 120 k-points, bands at 123 k-points): 52 s on 16 vCPUs (Intel Xeon).", "Our DFT code, r²SCAN single point with density of states (20 atoms, 80 k-points, 640-point k-mesh for the density of states): 49 s on 16 vCPUs (Intel Xeon).", "Our DFT code, r²SCAN+SOC single point with density of states (20 atoms, 80 k-points, 640-point k-mesh for the density of states): 2.0 min on 16 vCPUs (AMD EPYC).", "Together these used 1.8 vCPU-hours."]}}